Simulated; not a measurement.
{"formula": "AgMg2InSe4", "space_group": "I-42m", "property": "point defect", "of": {"defect": "In on Mg's site"}, "method": {"name": "HSE06 supercell at one k-point, with the atoms held where r²SCAN+rVV10 left them after a search in PBEsol, and corrected for its size", "program": "VASP 6.6.1, with our DFT code for the band gap and the permittivities, and pydefect 0.10.1 for the correction", "known_error": "This sort of defect wasn't checked systematically, but donors' levels deeper than 0.1 eV were 0.3 eV from measured ones on average, and anion vacancies' 0.5 eV."}, "notes": ["Charges from +1 to −1 were calculated, in a supercell of 48 atoms whose images lie 11.2 Å apart. There, at one mean-value k-point, away from Γ, VASP relaxed nine defect structures with PBEsol, and then, with r²SCAN+rVV10, the best at each charge that the defect held. A relaxation stops, often at its first step in the second functional, once it is predicted to gain under 4 meV more in the first or 8 meV in the second, and that gain is counted. One that runs out of steps may have up to 50 meV left. The size correction (after Kumagai and Oba) uses a static permittivity of 8.0 to 8.3 by axis.", "Only the nearest neighbours are listed, so longer bonds may be left out.", "A shallow level's depth isn't the hybrid's own, since the model takes its mass and permittivity from the study in r²SCAN.", "The remaining notes are on the crystal's structure and ground state.", "r²SCAN+rVV10 puts Cu's and Ag's filled d levels too high, so such a compound's gap is typically 0.6 to 1.1 eV too narrow, and can close."], "values": {"host_band_gap_eV": 2.21, "stable_charges": [1, 0], "further_charges_may_be_stable": true, "transition_levels": [{"charges": "+1/0", "above_valence_band_eV": 2.18, "below_conduction_band_eV": 0.04, "kind": "shallow donor"}]}, "structure": {"cell": {"a": 6.051, "c": 11.708}, "sites": [["Ag", "2a", 0, 0, 0], ["Mg", "4d", 0, 0.5, 0.25], ["In", "2b", 0, 0, 0.5], ["Se", "8i", 0.2457, 0.2457, 0.371]], "relaxed_in": "r²SCAN+rVV10", "starting_structure": "a calculated one from the Alexandria database"}, "ground_state": {"method": "r²SCAN+rVV10", "program": "our DFT code", "energy_above_hull_meV_per_atom": 17, "magnetic_order": "none"}, "notes_on_the_results": {"notes": ["VASP then ran HSE06 on four of the defect's structures and on the perfect cell, with the atoms held. Those are the states that were stable in r²SCAN or might become so, and the hybrid hasn't tested any other charge. The valence-band top is the perfect cell's highest level, moved by r²SCAN's step from its k-point to the true top, and the gap of 2.2 eV is HSE06's by our DFT code.", "As the Fermi level rises through the gap, the defect's charge goes from +1 to 0. (+1/0) is shallow: no deeper state of its electron was found, and a hydrogen-like model with a calculated band mass of 0.18 free-electron masses binds it by roughly 0.037 eV. No negative state was found to be stable in the gap (but no starting structure put a second electron into the first one's distortion).", "Counting from the valence-band top, the study from r²SCAN+rVV10's energies, in the same gap, has (+1/0) at 2.06 eV. That study's energy at a charge of 0 isn't plain r²SCAN's, whose self-interaction tends to spread a carrier. The trapped electron's energy is taken from its orbital, as calculated in the same structure without that carrier. Not all of that study's levels are settled.", "At a charge of +1, it has 4 Se at 2.61 Å, where Mg had 4 Se at 2.57 Å."]}, "run_times": {"this_property": ["Our DFT code, r²SCAN single point, 2 runs (8 atoms): 8 s (75 k-points) and 13 s (200 k-points) on 4 vCPUs (AMD EPYC).", "Our DFT code, r²SCAN single point with band energies, 3 runs (8 atoms): from 8 s (75 k-points, bands at 3 k-points) to 15 s (75 k-points, bands at 49 k-points) on 4 vCPUs (AMD EPYC), summing to 34 s.", "Our DFT code, HSE06 single point (8 atoms, 75 k-points): 34 s on 16 vCPUs (AMD EPYC).", "Our DFT code, r²SCAN DFPT Γ-point phonons, permittivity and Born charges with their ground state (8 atoms, 75 k-points, further k-points of its own for the field's response): 42 s on 16 vCPUs (AMD EPYC).", "pydefect, finite-size charge corrections, 16 runs: 2 to 4 s each on 4 vCPUs (AMD EPYC), summing to 45 s.", "Its runs, timed or not, include those on the perfect crystal, and the semilocal search for the defect's structures."]}}